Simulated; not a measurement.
{"formula": "Rb2K2BeAs2", "space_group": "R-3m", "property": "spin–orbit splittings at the band edges", "method": {"name": "r²SCAN with spin–orbit coupling", "program": "dft", "known_error": "In our tests on 11 semiconductors with no atom heavier than tellurium, r²SCAN's split-off energies were typically 5% under the measured ones (in Carrier and Wei, arXiv:cond-mat/0403409), while its gaps are usually too narrow, and its spin splittings have had only one test against measurement (Sakano et al., arXiv:1205.3005)."}, "notes": ["The bands, and so the gap, were made self-consistent with spin–orbit coupling, with no atom moved.", "The crystal has an inversion, which with time reversal keeps every level twofold, so no band's spins are split.", "Coordinates of k are in the reciprocal axes of the conventional cell.", "The remaining notes are on the crystal's structure and ground state.", "The gap in r²SCAN+rVV10 is typically 20 to 30% too narrow, by our tests."], "structure": {"cell": {"a": 5.701, "c": 26.713}, "sites": [["Rb", "6c", 0, 0, 0.2079], ["K", "6c", 0, 0, 0.373], ["Be", "3a", 0, 0, 0], ["As", "6c", 0, 0, 0.0774]], "relaxed_in": "r²SCAN+rVV10", "starting_structure": "a calculated one from the Open Quantum Materials Database"}, "values": {"r²SCAN_gap_without_the_coupling_eV": 1.19, "r²SCAN_gap_with_the_coupling_eV": 1.18, "valence_top_at": "zone-boundary point k = (0.5, 0, 0.5)", "conduction_bottom_at": "Γ", "valence_spin_splitting_meV": 0, "valence_spin_splitting_coefficient_α_eV_Å": 0, "conduction_spin_splitting_meV": 0, "conduction_spin_splitting_coefficient_α_eV_Å": 0}, "ground_state": {"method": "r²SCAN+rVV10", "program": "dft", "energy_above_hull_meV_per_atom": 2, "magnetic_order": "none"}, "notes_on_the_results": {"notes": ["Without the coupling, neither edge is a threefold level that lies clear of the other bands, so no split-off energy is given."]}, "run_times": {"this_property": ["r²SCAN single point, 2 runs (7 atoms): 6 s (32 k-points) and 13 s (196 k-points) on 4 vCPUs (Intel Xeon).", "r²SCAN single point with band energies, 3 runs (7 atoms, 32 k-points): from 6 s (bands at 12 k-points) to 18 s (bands at 47 k-points) on 4 vCPUs (Intel Xeon), summing to 33 s.", "r²SCAN+SOC single point with band energies (7 atoms, 32 k-points, with a search for the band edges over many further k-points): 6 s on 16 vCPUs (Intel Xeon).", "Together these used 5.1 vCPU-minutes."]}}